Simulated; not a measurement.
{"material": "MgS₀.₅Te₀.₅/Al₀.₄₃₇₅Ga₀.₅₆₂₅Sb on InAs(110)", "family": "junctions between semiconductors of different families", "design": {"substrate": "InAs", "face": "110", "first": "MgS0.5Te0.5", "second": "Al0.4375Ga0.5625Sb"}, "junction": "MgS₀.₅Te₀.₅/Al₀.₄₃₇₅Ga₀.₅₆₂₅Sb on InAs(110)", "substrate": "InAs", "face": "110", "method": "VASP. Each layer is strained to the substrate's lattice and relaxed in r²SCAN+rVV10. Its band edges are HSE06's, plus the shift that spin–orbit coupling gives the valence edge in r²SCAN. A superlattice of the two, relaxed in r²SCAN, lines them up. An alloy's conduction edge is the centre of its lowest unfolded valley. Its valence edge comes from the centre of its cell's three top levels, split again by the standard three-band formula, with its parents' calculated splitting under this strain and the cell's own strength of spin–orbit coupling.", "check_against_measurements": {"summary": "Against 14 measured junctions between families, the barrier for holes missed by 0.38 eV on average and by up to 0.75. Ten have germanium or its tin alloy as one side, six of them from one laboratory, and all ten steps came out too large in size. Only two join a III–V to a II–VI, and both came out about 0.2 eV too small. The other two, with silicon and copper chloride, came out 0.6 eV too small, and silicon-rich layers were left out of these rules after that was seen. Ten were measured on (001), where the offset depends on the interface's make-up, and all were calculated on (110). Barriers for electrons missed by 0.34 on average, their changes were no better than predicting none, and the gaps weren't scored.", "properties": {"barrier for holes": {"bar": "missed, with values 0.38 eV off on average against a bar of 0.34, though its error in a change is 0.17 where predicting no change has 0.49", "least_change_taken_as_resolved": "0.65 eV"}}, "failed": {"barrier for electrons": "an error in a change of 0.34 eV, against a bar of 0.17 and 0.33 for predicting no change"}}, "limits": "The atoms are at rest and the interfaces abrupt. Each layer is taken as coherent and uniform, whether or not it could be grown so. This method's gaps are mostly too small, by up to about 0.3 eV in cubic III–V compounds, 0.5 in cubic II–VI ones and 0.9 in ZnO, so it can close a narrow gap that is really open. Real interfaces between families mix and dope each other, which is left out. Against the centre of the top levels in cells of 256 atoms, in r²SCAN without spin–orbit coupling, an alloy's valence edge was mostly within 0.04 eV, but up to 0.12 too low in alloys of very unlike anions, whose highest, partly localised level lay up to 0.18 above it. The small cell also mixes the valleys, so the conduction edge can lie 0.3 eV above the cell's lowest level, and is then uncertain by about 0.1.", "definition": "A barrier is the step in energy that a carrier meets in passing from the first layer into the second, as the mean of the superlattice's two interfaces. For electrons it is the second layer's conduction edge less the first's, and for holes the first layer's valence edge less the second's.", "barriers_eV": {"HSE06": {"electrons": -0.04, "holes": -1.618}, "HSE06 with spin–orbit coupling": {"electrons": -0.04, "holes": -1.683}}, "alignment_as_calculated": "of type I, with both carriers in the second layer, though its smaller barrier is near enough to zero for the method's error to change the type", "first_layer": {"material": "MgS0.5Te0.5", "cell": "one special quasirandom structure of 32 atoms", "unstrained_a_by_Vegards_law_A": 6.049, "mean_strain_in_plane_percent": 0.61, "strain_along_growth_axis_percent": -0.71, "mean_tensile_stress_in_plane_GPa": 0.7, "mean_bond_lengths_A": {"Mg–S": 2.493, "Mg–Te": 2.773}, "band_gap_eV": {"HSE06": 2.937, "HSE06 with spin–orbit coupling": 2.797}, "HSE06_valleys_above_conduction_edge_eV": {"Γ": [0.0], "X": [0.42, 0.42, 0.4], "Δ": [0.6, 0.6, 0.55], "L": [1.22, 1.22, 1.28, 1.28]}, "splitting_of_top_two_valence_bands_from_its_parents_under_this_strain_eV": 0.04, "small_cells_own_highest_level_above_the_valence_edge_eV": 0.078, "structure_before_relaxing": {"cell_A": [[8.607, 0.0, 0.0], [0.0, 12.172, 0.0], [0.0, 0.0, 8.523]], "symbols": ["Mg", "S", "Mg", "S", "Mg", "S", "Mg", "S", "Mg", "Te", "Mg", "S", "Mg", "S", "Mg", "Te", "Mg", "Te", "Mg", "S", "Mg", "S", "Mg", "Te", "Mg", "Te", "Mg", "Te", "Mg", "Te", "Mg", "Te"], "positions_A": [[0.0, 0.0, 1.065], [0.0, 1.522, 3.196], [2.152, 3.043, 3.196], [2.152, 4.564, 1.065], [0.0, 0.0, 5.327], [0.0, 1.522, 7.458], [2.152, 3.043, 7.458], [2.152, 4.564, 5.327], [0.0, 6.086, 1.065], [0.0, 7.608, 3.196], [2.152, 9.129, 3.196], [2.152, 10.65, 1.065], [0.0, 6.086, 5.327], [0.0, 7.608, 7.458], [2.152, 9.129, 7.458], [2.152, 10.65, 5.327], [4.303, 0.0, 1.065], [4.303, 1.522, 3.196], [6.455, 3.043, 3.196], [6.455, 4.564, 1.065], [4.303, 0.0, 5.327], [4.303, 1.522, 7.458], [6.455, 3.043, 7.458], [6.455, 4.564, 5.327], [4.303, 6.086, 1.065], [4.303, 7.608, 3.196], [6.455, 9.129, 3.196], [6.455, 10.65, 1.065], [4.303, 6.086, 5.327], [4.303, 7.608, 7.458], [6.455, 9.129, 7.458], [6.455, 10.65, 5.327]]}, "structure_after_relaxing": {"cell_A": [[8.607, 0.0, 0.0], [0.0, 12.172, 0.0], [0.0, 0.0, 8.494]], "symbols": ["Mg", "S", "Mg", "S", "Mg", "S", "Mg", "S", "Mg", "Te", "Mg", "S", "Mg", "S", "Mg", "Te", "Mg", "Te", "Mg", "S", "Mg", "S", "Mg", "Te", "Mg", "Te", "Mg", "Te", "Mg", "Te", "Mg", "Te"], "positions_A": [[0.176, 0.188, 1.073], [0.076, 1.639, 3.126], [1.957, 3.246, 3.17], [2.089, 4.476, 0.995], [0.008, 0.414, 5.321], [0.065, 1.624, 7.516], [2.128, 3.025, 7.466], [2.064, 4.437, 5.381], [0.004, 5.864, 0.865], [0.096, 7.493, 3.126], [2.178, 9.329, 3.005], [2.075, 10.757, 0.997], [0.177, 6.04, 5.494], [0.06, 7.497, 7.486], [1.951, 9.108, 7.628], [2.099, 10.764, 5.382], [4.081, 0.012, 0.848], [4.238, 1.653, 3.101], [6.655, 3.027, 3.0], [6.529, 4.461, 1.003], [4.301, 0.244, 5.495], [4.246, 1.663, 7.504], [6.482, 2.845, 7.636], [6.503, 4.454, 5.375], [4.31, 5.667, 1.036], [4.259, 7.489, 3.125], [6.484, 9.111, 3.172], [6.493, 10.78, 0.989], [4.08, 5.85, 5.325], [4.249, 7.531, 7.487], [6.655, 8.936, 7.419], [6.516, 10.785, 5.355]]}}, "second_layer": {"material": "Al0.4375Ga0.5625Sb", "cell": "one special quasirandom structure of 32 atoms", "unstrained_a_by_Vegards_law_A": 6.133, "mean_strain_in_plane_percent": -0.77, "strain_along_growth_axis_percent": 0.5, "mean_tensile_stress_in_plane_GPa": -1.0, "mean_bond_lengths_A": {"Al–Sb": 2.655, "Ga–Sb": 2.64}, "band_gap_eV": {"HSE06": 1.279, "HSE06 with spin–orbit coupling": 1.075}, "HSE06_valleys_above_conduction_edge_eV": {"L": [0.1, 0.11, 0.0, 0.0], "Γ": [0.12], "Δ": [0.19, 0.19, 0.13], "X": [0.29, 0.29, 0.21]}, "splitting_of_top_two_valence_bands_from_its_parents_under_this_strain_eV": 0.063, "small_cells_own_highest_level_above_the_valence_edge_eV": -0.002, "structure_before_relaxing": {"cell_A": [[8.607, 0.0, 0.0], [0.0, 12.172, 0.0], [0.0, 0.0, 8.714]], "symbols": ["Al", "Sb", "Al", "Sb", "Ga", "Sb", "Ga", "Sb", "Al", "Sb", "Al", "Sb", "Ga", "Sb", "Al", "Sb", "Al", "Sb", "Ga", "Sb", "Ga", "Sb", "Ga", "Sb", "Ga", "Sb", "Al", "Sb", "Ga", "Sb", "Ga", "Sb"], "positions_A": [[0.0, 0.0, 1.089], [0.0, 1.522, 3.268], [2.152, 3.043, 3.268], [2.152, 4.564, 1.089], [0.0, 0.0, 5.446], [0.0, 1.522, 7.624], [2.152, 3.043, 7.624], [2.152, 4.564, 5.446], [0.0, 6.086, 1.089], [0.0, 7.608, 3.268], [2.152, 9.129, 3.268], [2.152, 10.65, 1.089], [0.0, 6.086, 5.446], [0.0, 7.608, 7.624], [2.152, 9.129, 7.624], [2.152, 10.65, 5.446], [4.303, 0.0, 1.089], [4.303, 1.522, 3.268], [6.455, 3.043, 3.268], [6.455, 4.564, 1.089], [4.303, 0.0, 5.446], [4.303, 1.522, 7.624], [6.455, 3.043, 7.624], [6.455, 4.564, 5.446], [4.303, 6.086, 1.089], [4.303, 7.608, 3.268], [6.455, 9.129, 3.268], [6.455, 10.65, 1.089], [4.303, 6.086, 5.446], [4.303, 7.608, 7.624], [6.455, 9.129, 7.624], [6.455, 10.65, 5.446]]}, "structure_after_relaxing": {"cell_A": [[8.607, 0.0, 0.0], [0.0, 12.172, 0.0], [0.0, 0.0, 8.717]], "symbols": ["Al", "Sb", "Al", "Sb", "Ga", "Sb", "Ga", "Sb", "Al", "Sb", "Al", "Sb", "Ga", "Sb", "Al", "Sb", "Al", "Sb", "Ga", "Sb", "Ga", "Sb", "Ga", "Sb", "Ga", "Sb", "Al", "Sb", "Ga", "Sb", "Ga", "Sb"], "positions_A": [[-0.006, 0.011, 1.085], [-0.011, 1.519, 3.279], [2.155, 3.053, 3.276], [2.16, 4.555, 1.078], [-0.005, 0.014, 5.454], [-0.0, 1.532, 7.618], [2.155, 3.054, 7.619], [2.153, 4.571, 5.46], [-0.004, 6.087, 1.085], [0.001, 7.59, 3.281], [2.154, 9.131, 3.276], [2.152, 10.645, 1.09], [-0.004, 6.085, 5.455], [-0.01, 7.603, 7.616], [2.153, 9.136, 7.621], [2.154, 10.665, 5.448], [4.309, 0.01, 1.086], [4.314, 1.515, 3.281], [6.452, 3.051, 3.276], [6.448, 4.544, 1.089], [4.309, 0.013, 5.454], [4.304, 1.527, 7.616], [6.452, 3.053, 7.619], [6.455, 4.56, 5.448], [4.309, 6.082, 1.084], [4.304, 7.582, 3.271], [6.454, 9.128, 3.274], [6.455, 10.631, 1.077], [4.308, 6.085, 5.454], [4.312, 7.595, 7.625], [6.452, 9.129, 7.619], [6.453, 10.652, 5.459]]}}, "superlattice_before_relaxing": {"cell_A": [[8.607, 0.0, 0.0], [0.0, 12.172, 0.0], [0.0, 0.0, 34.422]], "symbols": ["Mg", "S", "Mg", "S", "Mg", "S", "Mg", "S", "Mg", "Te", "Mg", "S", "Mg", "S", "Mg", "Te", "Mg", "Te", "Mg", "S", "Mg", "S", "Mg", "Te", "Mg", "Te", "Mg", "Te", "Mg", "Te", "Mg", "Te", "Mg", "S", "Mg", "S", "Mg", "S", "Mg", "S", "Mg", "Te", "Mg", "S", "Mg", "S", "Mg", "Te", "Mg", "Te", "Mg", "S", "Mg", "S", "Mg", "Te", "Mg", "Te", "Mg", "Te", "Mg", "Te", "Mg", "Te", "Al", "Sb", "Al", "Sb", "Ga", "Sb", "Ga", "Sb", "Al", "Sb", "Al", "Sb", "Ga", "Sb", "Al", "Sb", "Al", "Sb", "Ga", "Sb", "Ga", "Sb", "Ga", "Sb", "Ga", "Sb", "Al", "Sb", "Ga", "Sb", "Ga", "Sb", "Al", "Sb", "Al", "Sb", "Ga", "Sb", "Ga", "Sb", "Al", "Sb", "Al", "Sb", "Ga", "Sb", "Al", "Sb", "Al", "Sb", "Ga", "Sb", "Ga", "Sb", "Ga", "Sb", "Ga", "Sb", "Al", "Sb", "Ga", "Sb", "Ga", "Sb"], "positions_A": [[0.176, 0.188, 1.073], [0.076, 1.639, 3.126], [1.957, 3.246, 3.17], [2.089, 4.476, 0.995], [0.008, 0.414, 5.321], [0.065, 1.624, 7.516], [2.128, 3.025, 7.466], [2.064, 4.437, 5.381], [0.004, 5.864, 0.865], [0.096, 7.493, 3.126], [2.178, 9.329, 3.005], [2.075, 10.757, 0.997], [0.177, 6.04, 5.494], [0.06, 7.497, 7.486], [1.951, 9.108, 7.628], [2.099, 10.764, 5.382], [4.081, 0.012, 0.848], [4.238, 1.653, 3.101], [6.655, 3.027, 3.0], [6.529, 4.461, 1.003], [4.301, 0.244, 5.495], [4.246, 1.663, 7.504], [6.482, 2.845, 7.636], [6.503, 4.454, 5.375], [4.31, 5.667, 1.036], [4.259, 7.489, 3.125], [6.484, 9.111, 3.172], [6.493, 10.78, 0.989], [4.08, 5.85, 5.325], [4.249, 7.531, 7.487], [6.655, 8.936, 7.419], [6.516, 10.785, 5.355], [0.176, 0.188, 9.567], [0.076, 1.639, 11.619], [1.957, 3.246, 11.663], [2.089, 4.476, 9.489], [0.008, 0.414, 13.815], [0.065, 1.624, 16.01], [2.128, 3.025, 15.959], [2.064, 4.437, 13.875], [0.004, 5.864, 9.359], [0.096, 7.493, 11.619], [2.178, 9.329, 11.499], [2.075, 10.757, 9.491], [0.177, 6.04, 13.987], [0.06, 7.497, 15.98], [1.951, 9.108, 16.122], [2.099, 10.764, 13.875], [4.081, 0.012, 9.342], [4.238, 1.653, 11.595], [6.655, 3.027, 11.494], [6.529, 4.461, 9.496], [4.301, 0.244, 13.989], [4.246, 1.663, 15.998], [6.482, 2.845, 16.129], [6.503, 4.454, 13.868], [4.31, 5.667, 9.53], [4.259, 7.489, 11.619], [6.484, 9.111, 11.666], [6.493, 10.78, 9.483], [4.08, 5.85, 13.818], [4.249, 7.531, 15.981], [6.655, 8.936, 15.913], [6.516, 10.785, 13.849], [8.601, 0.011, 18.073], [8.596, 1.519, 20.266], [2.155, 3.053, 20.264], [2.16, 4.555, 18.066], [8.601, 0.014, 22.442], [8.607, 1.532, 24.606], [2.155, 3.054, 24.607], [2.153, 4.571, 22.447], [8.603, 6.087, 18.072], [0.001, 7.59, 20.269], [2.154, 9.131, 20.263], [2.152, 10.645, 18.078], [8.602, 6.085, 22.442], [8.597, 7.603, 24.604], [2.153, 9.136, 24.608], [2.154, 10.665, 22.435], [4.309, 0.01, 18.073], [4.314, 1.515, 20.269], [6.452, 3.051, 20.264], [6.448, 4.544, 18.077], [4.309, 0.013, 22.442], [4.304, 1.527, 24.604], [6.452, 3.053, 24.607], [6.455, 4.56, 22.436], [4.309, 6.082, 18.072], [4.304, 7.582, 20.259], [6.454, 9.128, 20.262], [6.455, 10.631, 18.065], [4.308, 6.085, 22.441], [4.312, 7.595, 24.613], [6.452, 9.129, 24.606], [6.453, 10.652, 22.446], [8.601, 0.011, 26.79], [8.596, 1.519, 28.983], [2.155, 3.053, 28.981], [2.16, 4.555, 26.783], [8.601, 0.014, 31.159], [8.607, 1.532, 33.323], [2.155, 3.054, 33.324], [2.153, 4.571, 31.164], [8.603, 6.087, 26.79], [0.001, 7.59, 28.986], [2.154, 9.131, 28.98], [2.152, 10.645, 26.795], [8.602, 6.085, 31.159], [8.597, 7.603, 33.321], [2.153, 9.136, 33.325], [2.154, 10.665, 31.152], [4.309, 0.01, 26.79], [4.314, 1.515, 28.986], [6.452, 3.051, 28.981], [6.448, 4.544, 26.794], [4.309, 0.013, 31.159], [4.304, 1.527, 33.321], [6.452, 3.053, 33.324], [6.455, 4.56, 31.153], [4.309, 6.082, 26.789], [4.304, 7.582, 28.976], [6.454, 9.128, 28.979], [6.455, 10.631, 26.782], [4.308, 6.085, 31.158], [4.312, 7.595, 33.33], [6.452, 9.129, 33.323], [6.453, 10.652, 31.163]]}, "superlattice_after_relaxing": {"cell_A": [[8.607, 0.0, 0.0], [0.0, 12.172, 0.0], [0.0, 0.0, 34.422]], "symbols": ["Mg", "S", "Mg", "S", "Mg", "S", "Mg", "S", "Mg", "Te", "Mg", "S", "Mg", "S", "Mg", "Te", "Mg", "Te", "Mg", "S", "Mg", "S", "Mg", "Te", "Mg", "Te", "Mg", "Te", "Mg", "Te", "Mg", "Te", "Mg", "S", "Mg", "S", "Mg", "S", "Mg", "S", "Mg", "Te", "Mg", "S", "Mg", "S", "Mg", "Te", "Mg", "Te", "Mg", "S", "Mg", "S", "Mg", "Te", "Mg", "Te", "Mg", "Te", "Mg", "Te", "Mg", "Te", "Al", "Sb", "Al", "Sb", "Ga", "Sb", "Ga", "Sb", "Al", "Sb", "Al", "Sb", "Ga", "Sb", "Al", "Sb", "Al", "Sb", "Ga", "Sb", "Ga", "Sb", "Ga", "Sb", "Ga", "Sb", "Al", "Sb", "Ga", "Sb", "Ga", "Sb", "Al", "Sb", "Al", "Sb", "Ga", "Sb", "Ga", "Sb", "Al", "Sb", "Al", "Sb", "Ga", "Sb", "Al", "Sb", "Al", "Sb", "Ga", "Sb", "Ga", "Sb", "Ga", "Sb", "Ga", "Sb", "Al", "Sb", "Ga", "Sb", "Ga", "Sb"], "positions_A": [[0.194, -0.002, 1.226], [0.069, 1.512, 3.189], [1.97, 3.097, 3.158], [2.111, 4.398, 0.995], [0.015, 0.252, 5.344], [0.063, 1.453, 7.523], [2.134, 2.849, 7.462], [2.08, 4.254, 5.394], [-0.005, 5.726, 0.911], [0.065, 7.285, 3.22], [2.152, 9.062, 2.973], [2.112, 10.553, 0.979], [0.199, 5.847, 5.568], [0.063, 7.326, 7.535], [1.955, 8.944, 7.574], [2.089, 10.58, 5.315], [4.12, -0.168, 1.009], [4.235, 1.507, 3.196], [6.633, 2.874, 2.912], [6.487, 4.388, 0.944], [4.289, 0.051, 5.546], [4.24, 1.471, 7.544], [6.469, 2.663, 7.601], [6.528, 4.259, 5.34], [4.299, 5.649, 0.902], [4.241, 7.279, 3.139], [6.452, 8.886, 3.194], [6.499, 10.6, 1.038], [4.111, 5.634, 5.339], [4.247, 7.344, 7.489], [6.653, 8.75, 7.416], [6.516, 10.609, 5.35], [0.188, 0.007, 9.549], [0.07, 1.473, 11.582], [1.965, 3.056, 11.625], [2.087, 4.303, 9.48], [0.006, 0.238, 13.753], [0.038, 1.445, 15.986], [2.144, 2.851, 15.9], [2.072, 4.241, 13.828], [0.001, 5.694, 9.405], [0.068, 7.291, 11.69], [2.15, 9.108, 11.417], [2.089, 10.576, 9.444], [0.186, 5.831, 14.072], [0.028, 7.407, 16.021], [1.969, 8.967, 15.981], [2.08, 10.599, 13.741], [4.111, -0.169, 9.388], [4.242, 1.465, 11.64], [6.644, 2.85, 11.441], [6.519, 4.284, 9.461], [4.292, 0.014, 14.023], [4.268, 1.456, 16.045], [6.463, 2.695, 16.094], [6.524, 4.253, 13.818], [4.305, 5.488, 9.541], [4.234, 7.281, 11.657], [6.451, 8.91, 11.679], [6.507, 10.579, 9.494], [4.11, 5.621, 13.865], [4.288, 7.45, 15.935], [6.649, 8.922, 16.005], [6.524, 10.621, 13.831], [8.621, 0.186, 17.992], [8.599, 1.684, 20.222], [2.14, 3.229, 20.283], [2.129, 4.634, 18.044], [8.603, 0.182, 22.412], [8.609, 1.719, 24.579], [2.153, 3.251, 24.612], [2.155, 4.767, 22.448], [8.613, 6.21, 18.049], [-0.003, 7.8, 20.196], [2.148, 9.357, 20.259], [2.14, 10.806, 18.041], [8.604, 6.283, 22.386], [8.6, 7.789, 24.569], [2.152, 9.328, 24.642], [2.161, 10.842, 22.459], [4.294, 0.158, 18.006], [4.319, 1.707, 20.2], [6.476, 3.24, 20.321], [6.482, 4.631, 18.095], [4.308, 0.205, 22.387], [4.302, 1.72, 24.564], [6.455, 3.244, 24.635], [6.454, 4.758, 22.471], [4.304, 6.084, 18.239], [4.308, 7.8, 20.252], [6.461, 9.371, 20.247], [6.471, 10.816, 18.022], [4.308, 6.293, 22.434], [4.306, 7.78, 24.619], [6.449, 9.31, 24.615], [6.447, 10.833, 22.46], [8.601, 0.21, 26.777], [8.59, 1.698, 28.99], [2.151, 3.228, 29.009], [2.153, 4.735, 26.805], [8.609, 0.197, 31.173], [8.628, 1.635, 33.389], [2.137, 3.177, 33.299], [2.154, 4.772, 31.183], [8.604, 6.277, 26.761], [-0.001, 7.793, 28.947], [2.156, 9.327, 29.025], [2.15, 10.841, 26.83], [8.618, 6.305, 31.122], [8.628, 7.689, 33.351], [2.139, 9.283, 33.404], [2.161, 10.841, 31.23], [4.308, 0.204, 26.753], [4.314, 1.698, 28.957], [6.449, 3.242, 29.03], [6.452, 4.729, 26.829], [4.301, 0.228, 31.146], [4.287, 1.665, 33.349], [6.472, 3.139, 33.295], [6.454, 4.776, 31.198], [4.306, 6.259, 26.785], [4.306, 7.781, 28.951], [6.452, 9.333, 28.972], [6.456, 10.83, 26.776], [4.293, 6.318, 31.141], [4.274, 7.685, 33.382], [6.455, 9.142, 33.201], [6.445, 10.839, 31.171]]}, "run_times": ["r²SCAN+rVV10 relaxation of a strained layer in VASP, 2 runs (32 atoms): 946 to 5,538 s each on 16 vCPUs (AMD EPYC).", "r²SCAN and HSE06 levels of a strained layer in VASP, 2 runs (32 atoms): 1,294 to 2,241 s each on 16 vCPUs (AMD EPYC).", "r²SCAN levels of a strained layer, without and with spin–orbit coupling, in VASP, 2 runs (32 atoms): 807 to 959 s each on 16 vCPUs (AMD EPYC).", "r²SCAN relaxation of the superlattice in VASP (128 atoms): 5,312 s on 60 vCPUs (AMD EPYC)."]}